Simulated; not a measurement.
{"title": "Ordered monolayers of R–COOH (R = biphenyl-4-yl) on bare monoclinic WO₃(001)", "method": "Plane-wave PAW DFT in VASP 6.6.1, at 0 K with no vibrations. rev-vdW-DF2 relaxed the structures, and r²SCAN+rVV10, optB88-vdW and BEEF-vdW are single points on those. The three vdW-DFs use VASP's recommended PAW datasets at 500 eV, and r²SCAN+rVV10 harder ones at 600 eV. The single points have real-space projectors, a dipole correction and on a metal a finer mesh of k-points than the relaxations. Smearing is Gaussian, of 0.15 eV on a metal and otherwise 0.03, and energies are extrapolated to none. At each density, rigid molecules with extended chains were packed from random starts, the learned potential PET-MAD-S with D3 relaxed and varied the best of those, and DFT relaxed the lowest few. The free molecule is the lowest of up to four conformers, with its chain extended. A second search on the potential began from the lowest arrangements of the heads and their protons that it had found with ethyl tails. Where a layer seemed to lie too high it had a further start, which was built from a like layer with another tail or on a like face, or came from a longer search on the potential.", "known_errors": "This kind of calculation missed our marks against measured monolayers, each of which was compared at its measured density, or else at the one with the lowest energy per molecule. For 33 layers the change of work function was off by 0.5 to 0.6 eV (69 to 87%, by the functional), mostly too negative, which is about as poor as guessing one value. Only 8 of those were measured from a clean face, and there rev-vdW-DF2 was off by 0.4 eV (56%). The tilts of 22 were off by 23° (109%), mostly too large. The thicknesses of 13 were off by 18%, and the densities of 18 by 19%, both mostly too small. The energies are unchecked. A second, harder search of 55 random layers found a packing over 0.1 eV lower for 3 of them, by up to 0.3 eV (16%). It moved their changes of work function, which depend strongly on the packing, by about 0.14 eV (12%) on average, and by up to 1.6 eV. Finer k-points moved 16 layers' energies by at most 0.02 eV (0.3% on average). The layer is a perfect crystal with at most three molecules in its cell, on a flat face. So small a cell can space the heads unevenly, which overstates a layer's crowding. A real layer has disordered chains, domains and pinholes, and may rebuild the face, as thiolates do on Cu, Ag and Au by binding adatoms. The search started from the stated form of the head, with acidic protons free to move, so another form may be lower. No barrier to forming the layer, or to its falling apart, was calculated. The energies leave out the entropy that a gas loses on binding, and any solvent, so they don't by themselves say which density forms. ", "face": {"name": "bare monoclinic WO₃(001)", "made": "The slab was cut from the bulk crystal, with 4 layers of octahedra, of which the lowest 2 are held. Half of the outer W keep their upright O. Its back is bare and relaxed. It keeps the lattice constants of r²SCAN+rVV10, and was relaxed again in each layer's own cell.", "caveat": "The crystal's relaxed lattice is up to 2.5% from the measured one (Acta Cryst. B 25, 1420), and the slab's W planes lie 3 to 4% further apart than in that relaxed crystal."}, "molecule": {"formula": "C₁₃H₁₀O₂", "smiles": "OC(=O)c1ccc(cc1)c1ccccc1", "R": "biphenyl-4-yl"}, "equation": "R–COOH → RCOO* + H*", "notation": "* marks what is on the face, and a negative energy is downhill from the clean face and the gas. The H* is on one of the face's anions. A tilt is from the face's normal, and the thickness runs from the clean face's highest atom to each molecule's highest, both other than H, and is averaged over the cell's molecules. The change of work function is that of the vacuum level over the face, against that under the slab. It leaves out band bending.", "layers": [{"molecules_per_nm²": 3.69, "area_per_molecule_Å²": 27.1, "molecules_in_the_cell": 2, "k_points": "2×2", "energy_of_the_equation_per_molecule_eV": {"rev-vdW-DF2": -1.9, "r²SCAN+rVV10": -2.04, "optB88-vdW": -2.29, "BEEF-vdW": -1.32}, "energy_per_area_in_rev-vdW-DF2_eV_per_nm²": -7.0, "change_of_work_function_eV": {"rev-vdW-DF2": -2.43, "r²SCAN+rVV10": -2.47, "optB88-vdW": -2.44, "BEEF-vdW": -2.42}, "tilt_of_each_tail_degrees": [39, 38], "thickness_Å": 7.6, "each_molecule's_bonds_to_the_face_Å": ["O–W 2.26", "O–W 2.28"], "packings_relaxed_with_the_potential": 438, "DFT's_other_packings_above_it_eV_per_molecule": [0.03, 0.04, 0.31], "doubts": ["Some of these results are doubtful; see the notes after them."], "notes_on_the_results": {"doubts": ["Protons moved as it relaxed. In each cell the molecules have given none to the face, where by the equation they give 2. The values are of the relaxed structure."]}}, {"molecules_per_nm²": 1.84, "area_per_molecule_Å²": 54.2, "molecules_in_the_cell": 1, "k_points": "2×2", "energy_of_the_equation_per_molecule_eV": {"rev-vdW-DF2": -1.65, "r²SCAN+rVV10": -1.85, "optB88-vdW": -2.01, "BEEF-vdW": -1.08}, "energy_per_area_in_rev-vdW-DF2_eV_per_nm²": -3.0, "change_of_work_function_eV": {"rev-vdW-DF2": -1.56, "r²SCAN+rVV10": -1.57, "optB88-vdW": -1.57, "BEEF-vdW": -1.54}, "tilt_of_each_tail_degrees": [69], "thickness_Å": 4.9, "each_molecule's_bonds_to_the_face_Å": ["O–W 2.25"], "packings_relaxed_with_the_potential": 240, "DFT's_other_packings_above_it_eV_per_molecule": [0.01, 0.02], "doubts": ["Some of these results are doubtful; see the notes after them."], "notes_on_the_results": {"doubts": ["Protons moved as it relaxed. In each cell the molecules have given none to the face, where by the equation they give 1. The values are of the relaxed structure."]}}], "between_the_densities": {"molecules_per_nm²_with_the_lowest_energy_per_molecule": {"rev-vdW-DF2": 3.69, "r²SCAN+rVV10": 3.69, "optB88-vdW": 3.69, "BEEF-vdW": 3.69}, "one_density_is_within_0.05_eV_of_the_lowest_in_every_method": true, "energy_of_each_added_molecule_eV": {"from 1.84 to 3.69 per nm²": {"rev-vdW-DF2": -2.2, "r²SCAN+rVV10": -2.2, "optB88-vdW": -2.6, "BEEF-vdW": -1.6}}, "note": "An added molecule's energy is a small difference between two layers, which magnifies their errors several times."}, "structure_of_one_layer": {"molecules_per_nm²": 3.69, "cell_Å": [[5.187, 5.208, 0.0], [-5.229, 5.208, 0.0], [0.0, 0.0, 48.0]], "atoms_Å": ["O -0.80 6.32 1.00 held", "O -1.10 1.44 1.01 held", "O 2.88 4.85 2.70 held", "O -2.56 7.49 2.78 held", "O -4.86 5.13 2.78 held", "W 4.05 6.33 2.66 held", "W -1.08 6.26 2.66 held", "O -2.29 4.81 2.75 held", "O 0.05 7.77 3.19 held", "W -3.74 3.76 3.41 held", "W 1.56 3.66 3.41 held", "O 0.37 5.11 3.17 held", "O 2.63 7.51 3.17 held", "O 0.11 2.53 3.24 held", "O 4.07 5.95 4.96 held", "O -1.42 6.23 4.98 held", "O 1.92 3.69 5.10 held", "O -3.69 4.07 5.10 held", "O 0.40 7.39 6.67 held", "O -2.21 2.54 6.73 held", "O 0.05 4.71 6.72 held", "W -1.01 6.20 6.66 held", "W -1.07 1.10 6.66 held", "O 0.46 2.13 6.73 held", "O 2.63 5.15 7.22 held", "W 1.60 3.62 7.29 held", "W -3.71 3.69 7.29 held", "O -0.02 9.96 7.22 held", "O -2.19 7.70 7.23 held", "O -2.53 5.11 7.28 held", "O -0.68 6.24 8.86 held", "O -0.98 1.37 8.87 held", "O 1.50 8.46 9.00", "O 1.21 3.56 9.01", "O 3.14 4.64 10.55", "O -2.55 7.24 10.68", "O -4.63 5.13 10.66", "W 4.21 6.16 10.59", "W -1.00 6.15 10.60", "O -2.03 4.59 10.62", "O 0.02 7.74 11.13", "W 1.58 8.76 11.16", "W 1.60 3.57 11.16", "O 0.58 5.15 11.07", "O 2.67 7.22 11.10", "O 0.09 2.49 11.21", "O 4.21 5.79 12.79", "O -1.25 6.02 12.78", "O 1.99 3.61 12.88", "O -3.50 3.90 12.89", "O 0.64 7.15 14.47", "O -1.94 2.46 14.59", "O 0.14 4.52 14.71", "W -0.90 6.10 14.52", "W 4.30 6.10 14.53", "O 0.69 1.91 14.56", "O 2.74 5.08 15.07", "W 1.72 3.49 15.07", "W 1.68 8.71 15.05", "O 0.10 9.73 14.99", "O -1.92 7.66 14.89", "O -2.43 5.05 15.11", "O 1.69 8.31 16.76", "O 1.57 3.25 16.81", "O -1.54 7.67 18.15", "C -0.63 6.76 17.85", "O -0.53 6.19 16.74", "C 0.26 6.42 18.97", "C -0.03 6.84 20.28", "C 0.77 6.42 21.34", "C 1.87 5.57 21.12", "C 2.18 5.20 19.80", "C 1.39 5.63 18.74", "C 2.66 5.06 22.27", "C 2.07 4.96 23.55", "C 2.81 4.51 24.64", "C 4.15 4.15 24.49", "C 4.74 4.23 23.23", "C 4.01 4.68 22.13", "H -0.90 7.47 20.47", "H 0.53 6.75 22.35", "H 3.02 4.53 19.59", "H 1.63 5.32 17.72", "H 1.02 5.21 23.68", "H 2.33 4.44 25.62", "H 4.73 3.81 25.35", "H 5.79 3.95 23.10", "H 4.50 4.76 21.16", "O -6.60 8.05 18.15", "C -5.85 7.01 17.85", "O -5.95 6.37 16.78", "C -4.91 6.62 18.92", "C -4.18 5.44 18.79", "C -3.35 5.01 19.83", "C -3.25 5.73 21.03", "C -3.97 6.95 21.13", "C -4.79 7.38 20.09", "C -2.50 5.20 22.19", "C -2.20 6.02 23.30", "C -1.60 5.48 24.44", "C -1.27 4.12 24.50", "C -1.52 3.31 23.39", "C -2.13 3.85 22.26", "H -4.27 4.84 17.89", "H -2.79 4.08 19.69", "H -3.93 7.54 22.04", "H -5.34 8.32 20.19", "H -2.43 7.08 23.29", "H -1.39 6.14 25.29", "H -0.81 3.70 25.40", "H -1.26 2.25 23.42", "H -2.35 3.18 21.42", "H 2.95 2.63 17.48", "H -2.17 2.95 17.51"]}, "run_times": ["rev-vdW-DF2 relaxation of a molecule in VASP, with the learned potential PET-MAD-S choosing the steps, 2 runs (25 atoms): 323 to 347 s each on 32 vCPUs (AMD EPYC).", "single points of a molecule in VASP, in rev-vdW-DF2, optB88-vdW, BEEF-vdW (25 atoms): 504 s on 32 vCPUs (AMD EPYC).", "single points of a molecule in VASP, in r²SCAN+rVV10 (25 atoms): 459 s on 32 vCPUs (AMD EPYC).", "search over packings with the learned potential PET-MAD-S and D3, 6 runs (86 to 114 atoms): 781 to 1,752 s each on 32 vCPUs (AMD EPYC, Intel Xeon).", "rev-vdW-DF2 relaxation in VASP, with the learned potential PET-MAD-S choosing the steps, 10 runs (64 to 114 atoms): 759 to 10,101 s each on 32 vCPUs (AMD EPYC, Intel Xeon).", "single points in VASP, in rev-vdW-DF2, optB88-vdW, BEEF-vdW, 3 runs (64 to 114 atoms): 596 to 797 s each on 32 vCPUs (AMD EPYC, Intel Xeon).", "single points in VASP, in r²SCAN+rVV10, 3 runs (64 to 114 atoms): 817 to 1,241 s each on 32 vCPUs (AMD EPYC, Intel Xeon).", "single points in VASP, in rev-vdW-DF2, with spin, 2 runs (89 to 114 atoms): 563 to 585 s each on 32 vCPUs (AMD EPYC, Intel Xeon).", "search over packings with the learned potential PET-MAD-S and D3, 6 runs (75 to 89 atoms): 401 to 1,084 s each on 16 vCPUs (AMD EPYC, Intel Xeon)."]}